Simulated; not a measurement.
{"formula": "Sr3Mg2In", "space_group": "P-3m1", "property": "surface energy and work function", "of": {"face": "(0 0 0 1)", "terminations": ["Mg, with Sr at 1.28 Å and Mg at 2.36 Å beneath it as cut", "Sr, with Mg at 1.08 Å beneath it as cut"]}, "method": {"name": "r²SCAN on a slab", "program": "dft", "known_error": "In our r²SCAN tests, work functions were 0.2 eV too low on average and up to 0.7 (37 faces of 16 crystals), and five elements' mean surface energies within 21% of measurement; compounds' are untested."}, "notes": ["The surface stress is rough: in our test on one face of a metal, it went from 0.8 to 1.9 N/m with the mesh and the thickness.", "The cut breaks 20.3 Sr–Mg (3.60 to 3.67 Å) bonds per nm², for the two new faces together.", "The slab's two sides differ, so its energy and stress are their means, and any pair of numbers is in the order of the terminations.", "The slab is bare and stoichiometric. A learned potential (PET-OMat) chose its cut and starting positions, from which r²SCAN relaxed it, with its middle held. A reconstruction may have been missed, and no other thickness was tried."], "values": {"mean_surface_energy_J_per_m2": 0.61, "work_function_eV": [3.08, 2.43], "mean_tensile_surface_stress_averaged_over_directions_N_per_m": 0.2, "outer_atoms_move_out_from_slab_middle_A": [{"Mg": -0.42}, {"Sr": 0.03}]}, "structure": {"cell": {"a": 5.836, "c": 14.35}, "sites": [["Sr", "2c", 0, 0, 0.2441], ["Sr", "2d", "1/3", "2/3", 0.0829], ["Sr", "2d", "1/3", "2/3", 0.5893], ["Mg", "1a", 0, 0, 0], ["Mg", "1b", 0, 0, 0.5], ["Mg", "2d", "1/3", "2/3", 0.3356], ["In", "2d", "1/3", "2/3", 0.8341]], "relaxed_in": "r²SCAN", "starting_structure": "a calculated one from the Alexandria database", "slab": {"atoms": 12, "thickness_A": 14.3, "surface_cell": {"a": 5.84, "b": 5.84, "gamma": 120.0}}}, "ground_state": {"method": "r²SCAN", "program": "dft", "energy_above_hull_meV_per_atom": 46, "magnetic_order": "none"}, "notes_on_the_results": {"notes": ["Another cut of this face gives 0.58 J/m²."]}, "run_times": {"this_property": ["The learned potential PET-OMat, first guess at the structure, which DFT may not use (12 atoms): 7 s on 4 vCPUs (Intel Xeon).", "The learned potential PET-OMat, screening and relaxations of candidate slabs, 3 runs (at most 112 atoms): from 26 s (1 face) to 5.1 min (15 faces) on 16 vCPUs (Intel Xeon), summing to 6.2 min.", "r²SCAN relaxation in a fixed cell, 4 runs (cell with vacuum): from 10 s (12 atoms, 49 k-points, 4 steps) to 2.4 min (48 atoms, 12 k-points, 6 steps) on 16 vCPUs, summing to 4.6 min.", "r²SCAN single point, 7 runs: from 13 s (12 atoms, 500 k-points) to 84 s (48 atoms, 24 k-points, cell with vacuum) on 16 vCPUs, summing to 4.2 min.", "r²SCAN single point (12 atoms, 100 k-points, cell with vacuum): 39 s on 4 vCPUs (Intel Xeon).", "Together these used 4.1 vCPU-hours.", "These runs were for 4 cuts of its faces together."]}}